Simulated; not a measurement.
{"formula": "Cs8Au4HCl3", "space_group": "R-3m", "property": "electric field gradients and quadrupole couplings", "method": {"name": "r²SCAN+rVV10", "program": "dft", "known_error": "These runs use's own PAW data, which differ from the ground state's."}, "notes": ["The gradients are for atoms at rest. Vzz is the tensor's principal value of largest size. A coupling is the size of eQVzz/h, for the isotope's tabulated quadrupole moment Q (Stone, IAEA, INDC(NDS)-0833, 2021). A site's number counts its element's sites in the structure's order.", "Spin–orbit coupling is left out, which can move the gradients at and beside Au. In our tests it moved some heavy elements' by next to nothing, and Bi's in Bi₂Se₃ by over half.", "Our tests had no ²H.", "The remaining notes are on the crystal's structure and ground state.", "In our tests on compounds of Rh, Ir, Pd, Pt or Au with oxygen or a halogen, the gap in r²SCAN+rVV10 was typically 30 to 50% narrower than HSE06's, which may itself be too wide."], "structure": {"cell": {"a": 9.798, "c": 24.52}, "sites": [["Cs", "6c", 0, 0, 0.2464], ["Cs", "18h", 0.1621, 0.8379, 0.5773], ["Au", "3a", 0, 0, 0], ["Au", "9e", 0.5, 0, 0], ["H", "3b", 0, 0, 0.5], ["Cl", "9d", 0.5, 0, 0.5]], "relaxed_in": "r²SCAN+rVV10", "starting_structure": "a calculated one from the Alexandria database"}, "values": {"sites": {"Cs1": {"Vzz_1e21_V_per_m2": -0.54, "asymmetry": 0.0, "isotope": "133Cs", "quadrupole_coupling_size_MHz": 0.045, "highest_NQR_line_MHz": 0.01}, "Cs2": {"Vzz_1e21_V_per_m2": 1.05, "asymmetry": 0.5, "isotope": "133Cs", "quadrupole_coupling_size_MHz": 0.087, "highest_NQR_line_MHz": 0.018}, "Au1": {"Vzz_1e21_V_per_m2": 1.23, "asymmetry": 0.0, "Vzz_axis": "along c", "isotope": "197Au", "quadrupole_coupling_size_MHz": 16.2, "highest_NQR_line_MHz": 8.12}, "Au2": {"Vzz_1e21_V_per_m2": 1.76, "asymmetry": 0.49, "Vzz_axis": "at 60° to its shortest bond (to Cs)", "isotope": "197Au", "quadrupole_coupling_size_MHz": 23.3, "highest_NQR_line_MHz": 12.1}, "H": {"Vzz_1e21_V_per_m2": 0.0}, "Cl": {"Vzz_1e21_V_per_m2": -0.23, "asymmetry": 0.75, "isotope": "35Cl", "quadrupole_coupling_size_MHz": 0.446, "highest_NQR_line_MHz": 0.243}}}, "ground_state": {"method": "r²SCAN+rVV10", "program": "dft", "energy_above_hull_meV_per_atom": 79, "magnetic_order": "none"}, "notes_on_the_results": {"notes": ["By Löwdin's projections in the DFT code, Au1's d orbitals hold 9.84 electrons, and dxy + dx²−y² − (dxz + dyz)/2 − dz² is 0.00, with z along the axis of Vzz; Au2's d orbitals hold 9.82 electrons, and dxy + dx²−y² − (dxz + dyz)/2 − dz² is +0.01, with z along the axis of Vzz. These counts move charge from anions to cations, so they compare only between sites with like neighbours, and to about 0.03 electron. A positive imbalance makes Vzz more positive, but uneven p orbitals, which aren't counted, often outweigh it.", "At H, Vzz is under 0.005 in size, and is counted as zero.", "The gradient at Au1 and Au2 is less sure than the known error says. Those of linear gold(I) were 11 to 38% too small, and those of square-planar gold(III) up to 1.9 mm/s off, most of all where the measured one is near zero."]}, "run_times": {"this_property": ["r²SCAN+rVV10 single point with electric field gradients (16 atoms, 4×4×4 k-mesh): 22 s on 4 vCPUs (Intel Xeon).", "r²SCAN+rVV10 single point (16 atoms, 4×4×4 k-mesh): 88 s on 4 vCPUs (Intel Xeon).", "Together these used 7.3 vCPU-minutes."]}}